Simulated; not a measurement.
{"formula": "SrBe3O4", "space_group": "P-62c", "property": "band gap", "method": {"name": "HSE06, without phonons or spin–orbit coupling, but for the values that name the coupling", "program": "dft", "known_error": "In our tests on four oxides of alkali or alkaline-earth metals to which it gave over 4 eV, HSE06 was 1.0 to 1.7 eV narrower than the measured band gap."}, "notes": ["In hindsight, the tests on four oxides probably overstate HSE06's error by about a fifth, since for Li₂O and CaO they set its indirect gap against a measured one that is probably direct. With its direct gaps for those two, HSE06 is about 0.8 to 1.35 eV too narrow."], "values": {"band_gap_eV": 5.73, "gap_type": "direct", "valence_top_at": "Γ", "conduction_bottom_at": "Γ", "least_direct_gap_eV": 5.73, "band_gap_with_spin_orbit_eV": 5.72}, "structure": {"cell": {"a": 4.587, "c": 8.917}, "sites": [["Sr", "2c", "1/3", "2/3", 0.25], ["Be", "2a", 0, 0, 0], ["Be", "4f", "1/3", "2/3", 0.5711], ["O", "2d", "2/3", "1/3", 0.25], ["O", "6g", 0.3344, 0, 0]], "relaxed_in": "r²SCAN", "starting_structure": "a measured one from the Crystallography Open Database"}, "ground_state": {"method": "r²SCAN", "program": "dft", "energy_above_hull_meV_per_atom": 0, "band_gap_eV": 4.65, "magnetic_order": "none"}, "notes_on_the_results": {"notes": ["The gap with spin–orbit coupling is HSE06's, less the 0.01 eV that the coupling takes from the gap in r²SCAN on this structure."]}, "run_times": {"this_property": ["HSE06 single point with band energies (16 atoms, 48 k-points, bands at 4 k-points): 24 s on 16 vCPUs (AMD EPYC).", "r²SCAN+SOC single point with band energies (16 atoms, 75 k-points, with a search for the band edges over many further k-points): 16 s on 16 vCPUs (AMD EPYC).", "Together these used 11 vCPU-minutes.", "Of these, the runs added for a study of the band edges with spin–orbit coupling (methods run: r²SCAN+SOC) used 4.3 vCPU-minutes.", "A calculation may also rest on runs that weren't added for it."]}}